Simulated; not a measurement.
{"film": "amorphous In–Ga–Zn oxide (In:Ga:Zn = 1:2:1)", "defect": "one added Cl", "series": "Added Cl atoms in amorphous In–Ga–Zn oxide (In:Ga:Zn = 1:2:1), from site to site", "method": "Plane-wave PAW DFT in our DFT code, at the one k-point (¼, ¼, ¼) and at the film's own fixed lattice. r²SCAN found the structures, with the middle of a smooth cutoff at 330 eV in the searches and then at 540 eV. HSE06, DD-PBE0 and HISS are single points at those structures, at 510 eV. DD-PBE0 has 1/ε∞ = 0.287 of exact exchange, by the film's calculated ε∞, and HISS is a double range-separated hybrid. An even number of electrons was relaxed without spin, and then tested for a lower magnetic state in r²SCAN, but not in the hybrids. \"HSE06, relaxed\" is no single point, but has each structure converged again in HSE06. At each charge DFT relaxed starting structures about the site. Where a first round of those gave a form of the wanted sort, with an even number of electrons, a learned potential proposed more. The lowest form of that sort was taken, which needn't be the lowest in the cell. Where hops were searched, it then settled, step by step, into any lower minimum that it reaches with its charge kept, either over less than 0.2 eV or, if that minimum is no hop away, by a way no higher than its lowest hop. The film wasn't annealed about it. Only the ion Cl⁻ was searched, between the film's atoms or in the place of an O that it pushes out. The first starts lay within about 3.5 Å of the chosen O, and were followed wherever they relaxed to. A formation energy has the Fermi level at the same method's conduction edge, counts Cl from ½Cl₂ at rest, and has Kumagai and Oba's correction for a charge's images. The edges are from a 2×2×2 mesh through Γ. Electrons that spread over more than a quarter of the atoms are the band's, and give no value. Atoms' charges and spins, lengths and harmonic wavenumbers are r²SCAN's, the last with all but the defect's own atoms held. A free energy adds the ideal gases, those atoms' modes and an O₂'s spin states, less the chosen O's three modes for each O of the film that those atoms include or replace, and no other change in the film's vibrations or edges. To see whether the glass itself had relaxed, each of r²SCAN's forms was undone and relaxed, which can miss a gain. A form one hop away wasn't, and may include one. It's the end of a hop that was recorded, and others may end lower. In, Ga and Zn count as bonded to O, F or N within 2.65, 2.35 and 2.5 Å, and to Cl within 0.35 more. Two anions are bonded within 2.1 Å, or 2.3 with Cl. A metal's count of O leaves out an added O₂. Its bond to O is broken or made if it passes that length by 0.15 Å on both sides. Coordinates are in Å from the middle of the defect's anions, or from the O that has most of a lone hole, as are a form's distances to the chosen site and to other forms. The film's change leaves out any atom that is added or taken out, with its bonds.", "film's_making": "The film is modelled by 8 cubic, periodic and stoichiometric cells of 171 atoms, with no surface and no hydrogen of their own. A learned potential cooled each from a melt, at 10 K/ps from 1,900 to 700 K, at no pressure. r²SCAN relaxed the cells to zero pressure, though a cube keeps a shear stress of about 1 GPa, and aged them: it put a vacancy (neutral, and +2) or a proton at each O, or a hydride beside each metal atom, relaxed, undid that and relaxed again, and kept any form that was over 0.04 eV lower with no O–O or metal–metal bond. A wider search can still find lower ones. A sputtered or ALD film isn't made so, and its structure may differ.", "known_errors": "At 30 sites of ten such defects in three compositions, r²SCAN's search was repeated with up to twice the starts and other random shakes. Of their 55 forms, 51 kept their energy within 0.05 eV. The other four differed by 0.3 to 0.5 eV (20 to 35% of r²SCAN's mean gap), two each way, so a search can miss a lower form. In cells four times as large, relaxed again in r²SCAN at the lower cutoff and with no new search, 55 formation energies moved by 0.13 eV, and 39 levels by 0.12 (root mean squares; both about 9% of that gap). Those of charged added O, of two holes and of two trapped electrons moved by up to 0.5. At the same structures, 16 r²SCAN levels differed in VASP by 0.04 eV, and 47 formation energies by 0.08 (root mean squares; 3 and 6% of that gap).", "lab_check": "No energy or level of this defect in an amorphous film was compared with a measurement, so those and their trends with composition are unchecked. In crystals, the enthalpies of making ZnCl₂, GaCl₃ and InCl₃ from their metals' oxides and Cl₂, with O₂ given off, were compared with measured ones, at 298 K and with r²SCAN's harmonic modes. HSE06's were 0.06 eV off for each Cl (a root mean square; 25% of these small enthalpies), within our bar of 0.2 eV, r²SCAN's 28%, DD-PBE0's 24% and HISS's 9%. HSE06's changes between metals were off by 12% of the measured changes, within our bar of 50%. None has dispersion, which would lower these open crystals, so errors may cancel there. HSE06's gap of amorphous InGaZnO₄ is 21% under measured ones, and DD-PBE0's and HISS's are 8 to 9% over.", "cell": {"atoms": "In18 Ga36 Zn18 O99", "side_Å": 13.03, "film's_density_g/cm³": 5.66}, "site": "cell 5, site 157, an O that was chosen at random, apart from its cell's others", "cell's_gap_eV": {"r²SCAN": 1.58, "HSE06": 2.73, "DD-PBE0": 3.8, "HISS": 3.62, "HSE06, relaxed": 2.77}, "calculated_static_permittivity_in_the_correction": 12.2, "charges": [{"charge": "−1", "starting_structures": "54", "it_is": "a chloride ion", "its_anions": [{"atom": "Cl", "its_metals_(and_how_many_O_each_has)": "Ga at 2.28 Å (3 O), In at 2.57 Å (5 O)", "Bader_charge_e": -0.65}], "from_the_chosen_site_Å": 6.31, "film's_change": {"furthest_move": "O by 2.77 Å", "move_over_0.5_Å": "2 O, 1 Zn and 1 Ga", "bonds_broken": "1 In–O, 2 Ga–O and 2 Zn–O", "bonds_made": "1 In–O and 3 Zn–O"}, "atoms_within_3.5_Å_xyz": "Cl 0.00 0.00 0.00; Ga 1.68 1.01 1.16; In -1.50 0.53 -2.02; O 0.94 0.61 2.75; O -1.10 -1.45 -2.53; O 3.00 -0.18 0.87; O -3.09 0.31 -0.82; O 2.52 1.39 -1.58; Zn 0.24 -1.16 3.08; Ga 0.57 -2.08 -2.52; Zn 3.21 -0.52 -1.02; O 2.15 -1.13 -2.48", "its_own_atoms'_wavenumbers_cm⁻¹": [309, 144, 92], "formation_energy_eV": {"r²SCAN": -1.83, "HSE06": -1.77, "DD-PBE0": -2.31, "HISS": -2.46, "HSE06, relaxed": -1.81}, "of_which_the_images'_correction_in_r²SCAN_eV": 0.12, "to_add_for_a_free_energy_eV": {"against": "1 bar of Cl₂", "100 °C": 0.32}}], "notes": ["At charge −1, the film doesn't go back once the defect is undone, but in r²SCAN stays 0.46 eV over where it began."], "note_on_the_runs": "A run of rough relaxations has up to four, with the time of all and the steps of the longest.", "run_times": ["rough r²SCAN relaxations of a search, in our DFT code, 16 runs (171 to 172 atoms): 59 to 2,601 s each on 4 vCPUs (AMD EPYC, Intel Xeon).", "relaxations with a learned potential, and not DFT (172 atoms): 6 s on one shared H100.", "r²SCAN relaxation and single point, in our DFT code, 3 runs (171 to 172 atoms): 201 to 615 s each on 8 vCPUs (AMD EPYC, Intel Xeon).", "single points in HSE06, DD-PBE0, HISS, with the search for lower states, in our DFT code (172 atoms): 50 s on one H100.", "HSE06 relaxation and single point, in our DFT code (172 atoms): 31 s on one H100.", "r²SCAN force constants by finite differences, in our DFT code, 2 runs (171 to 172 atoms): 303 to 595 s each on 8 vCPUs (AMD EPYC, Intel Xeon).", "the molecule Cl₂ in each method, with its modes, in our DFT code (2 atoms): 184 s on 8 vCPUs (Intel Xeon).", "rough r²SCAN relaxations of a search, in our DFT code (171 atoms): 49 s on 8 vCPUs (AMD EPYC).", "single points in HSE06, DD-PBE0, HISS, with the search for lower states, in our DFT code (171 atoms): 51 s on one H200.", "HSE06 relaxation and single point, in our DFT code (171 atoms): 23 s on one H200.", "single points in r²SCAN, HSE06, DD-PBE0, HISS, with the search for lower states, in our DFT code (171 atoms): 123 s on one H200.", "single points in HSE06, with the search for lower states, in our DFT code (171 atoms): 34 s on one H200."]}